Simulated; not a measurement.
{"formula": "(H3O)Sc(H5O2)F5·2H2O", "space_group": "Pc", "property": "spin–orbit splittings at the band edges", "method": {"name": "r²SCAN with spin–orbit coupling", "program": "dft", "known_error": "In our tests on 11 semiconductors with no atom heavier than tellurium, r²SCAN's split-off energies were typically 5% under the measured ones (in Carrier and Wei, arXiv:cond-mat/0403409), while its gaps are usually too narrow, and its spin splittings have had only one test against measurement (Sakano et al., arXiv:1205.3005)."}, "notes": ["The bands, and so the gap, were made self-consistent with spin–orbit coupling, with no atom moved.", "Coordinates of k are in the reciprocal axes of the conventional cell.", "The remaining notes are on the crystal's structure and ground state.", "The gap in r²SCAN+rVV10 is typically 20 to 30% too narrow, by our tests."], "values": {"r²SCAN_gap_without_the_coupling_eV": 6.64, "r²SCAN_gap_with_the_coupling_eV": 6.64, "valence_top_at": "zone-boundary point k = (0.5, 0.5, 0)", "conduction_bottom_at": "near k = (0.25, 0, −0.33)", "valence_spin_splitting_meV": 0, "valence_spin_splitting_coefficient_α_eV_Å": "under 0.05", "conduction_spin_splitting_meV": 0}, "structure": {"cell": {"a": 7.83, "b": 4.033, "c": 13.546, "beta": 107.16}, "sites": [["Sc", "2a", -0.0005, 0.0027, -0.0011], ["O", "2a", 0.1466, 0.3973, 0.7797], ["O", "2a", 0.4656, 0.3278, 0.168], ["O", "2a", 0.4969, 0.3541, 0.5068], ["O", "2a", 0.5252, 0.3259, 0.8246], ["O", "2a", 0.8453, 0.3969, 0.217], ["H", "2a", 0.1711, 0.2458, 0.7282], ["H", "2a", 0.1707, 0.2644, 0.8438], ["H", "2a", 0.3486, 0.2081, 0.1551], ["H", "2a", 0.3939, 0.2055, 0.4799], ["H", "2a", 0.4731, 0.4569, 0.1049], ["H", "2a", 0.4919, 0.4778, 0.2364], ["H", "2a", 0.5178, 0.4363, 0.8876], ["H", "2a", 0.6031, 0.2114, 0.5283], ["H", "2a", 0.6411, 0.2127, 0.8404], ["H", "2a", 0.8262, 0.2586, 0.1537], ["H", "2a", 0.8281, 0.2436, 0.271], ["H", "2a", 0.9908, 0.4999, 0.2469], ["F", "2a", 0.1811, 0.0068, 0.1398], ["F", "2a", 0.2074, 0.0237, 0.9415], ["F", "2a", 0.7951, 0.0179, 0.0599], ["F", "2a", 0.8259, 0.0024, 0.8575], ["F", "2a", 1.0004, 0.4952, 0.501]], "relaxed_in": "r²SCAN+rVV10", "starting_structure": "a guess, made by putting other elements into another crystal's structure, and relaxing or resizing it with learned potentials"}, "ground_state": {"method": "r²SCAN+rVV10", "program": "dft", "energy_above_hull_meV_per_atom": 0, "magnetic_order": "none"}, "notes_on_the_results": {"notes": ["Without the coupling, neither edge is a threefold level that lies clear of the other bands, so no split-off energy is given.", "Spins at the valence edge: the band's two branches lie within 1 meV of each other. Near the zone-boundary point k = (0.5, 0.5, 0) they have no splitting that is linear in k, or one with a coefficient under 0.05 eV Å.", "Spins at the conduction edge: the band's two branches lie within 1 meV of each other. The edge is a valley away from the k-points at which time reversal makes them meet, so it has no linear coefficient."]}, "run_times": {"this_property": ["r²SCAN single point (46 atoms, 24 k-points): 28 s on 4 vCPUs (Intel Xeon).", "r²SCAN single point (46 atoms, 100 k-points): 28 s on 16 vCPUs (Intel Xeon).", "r²SCAN single point with band energies, 2 runs (46 atoms, 24 k-points): 23 s (bands at 32 k-points) and 37 s (bands at 74 k-points) on 16 vCPUs (Intel Xeon).", "r²SCAN+SOC single point with band energies (46 atoms, 24 k-points, with a search for the band edges over many further k-points): 1.9 min on 16 vCPUs (Intel Xeon).", "Together these used 55 vCPU-minutes."]}}